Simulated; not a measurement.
{"material": "amorphous SiO₂/largely crystalline HfO₂ with an oxide layer of 50% Nb and 50% Ti", "family": "dipole layers between amorphous silica and largely crystalline hafnia", "design": {"dopant": "Nb", "codopant": "Ti", "share": 50}, "added_cations_1e14_per_cm2": {"Nb": 3.63, "Ti": 3.63}, "method": "Learned potentials made this structure. NEP89 quenched the two films, and PET-MAD relaxed them, and then, with every mass set to 25 u, melted the middle of the stack at 5000 K, held it at 3200 K for 4.5 ps, cooled it to 1400 K in 9 ps and then to 100 K, and relaxed it. r²SCAN at 500 eV (PAW, Γ point, dipole correction) then relaxed it for up to 12 steps, towards 0.12 eV/Å. Atoms tagged 0 stayed where the potentials put them, and those tagged 2 moved as one body. The undoped stacks' and crystalline oxides' values were calculated beforehand in the DFT code, with the same PAW files. A threshold shift is the vacuum step of a blank, which is the same stack with a layer of HfO₂, less this stack's.", "check_against_measurements": "This method missed its check: for six elements, differences between mean shifts were 0.32 V off, where 0.25 was allowed and predicting no change gives 0.44. That supports a large change's direction, and not its size. The other quantities are unchecked. No measured shift was compared for Nb. Measured with Ti alone, in other stacks: about +0.25 V for 1 nm of its oxide (Maeng et al., Applied Physics Letters 96, 082905, 2010).", "limits": "There is no silicon channel, gate metal or fixed charge, and the layer was put at the interface by hand. The potentials have no explicit long-range electrostatics. PET-MAD's energies favour large dipoles more than r²SCAN's do, so it probably exaggerates differences between layers. The slab's free faces can set its gap. The melt's height is fixed by an assumed volume for each oxide, which the added thickness mostly repeats.", "note": "This is one small glass. Its step scatters from glass to glass by 0.6 to 1.2 V, depending on the layer, so only the mean of many is a prediction. A state's shares are as the DFT code divides it among the atoms, and another division would give other shares.", "zero_of_the_shifts": "The blank only adds HfO₂ to HfO₂, which should shift nothing, yet its vacuum step lies 0.26 ± 0.05 V from that of the stack with no layer, for an unknown cause. So the zero of these shifts is unsure by about that much, and those from the blank were mostly more negative than the measured ones. This layer's mean shift is negative from the blank and positive from the stack with no layer, so the calculation doesn't show which way it moves a threshold.", "threshold_shift_of_all_cells_V": {"mean": -0.101, "standard_error": 0.06, "cells": 127, "mean_from_the_stack_with_no_layer": 0.162}, "r2SCAN": {"vacuum_step_hafnia_less_silica_eV": -2.776, "slab_gap_eV": 2.747, "highest_filled_state_shares": {"O": 0.95, "Si": 0.01, "Hf": 0.03, "Nb": 0.01, "Ti": 0.01}, "lowest_empty_state_shares": {"O": 0.19, "Si": 0.0, "Hf": 0.04, "Nb": 0.01, "Ti": 0.76}, "threshold_shift_V": 0.947, "largest_force_left_eV_per_angstrom": 0.104, "dopants": {"Nb": {"effective_coordination_number": 4.74, "oxygen_bond_angstrom": 1.93, "share_of_its_oxygens_on_Si": 0.11, "share_of_its_oxygens_on_Hf": 0.89}, "Ti": {"effective_coordination_number": 4.65, "oxygen_bond_angstrom": 1.903, "share_of_its_oxygens_on_Si": 0.24, "share_of_its_oxygens_on_Hf": 0.71}}, "Si_O_Si_bridges": 44, "oxygens_on_one_Si": 8, "O_O_bonds": 0}, "structure_from_the_learned_potentials": {"cell_angstrom": [10.5, 10.5, 29.0], "elements": "O O Si O O Si O O O O Si Si O Si O O Si Si Si O Si O O O Si Si O O O O Si Si O O O O Si O O O O O Si O Si Si O Si O O O O Si O O O O O O O O Si O Si Si Si O O Si O O O O O Hf O O O O O O Hf Hf Hf Hf O Hf Hf O O O O O O O Hf O Hf O O O O O O Hf O Hf Hf O O Hf O Hf O O O O O Hf Hf Hf O O Hf O O O Hf O O O Hf Hf O O Hf O O O O Hf Hf O O Nb O O O O O Ti O Nb O Ti Nb O O O O Ti O O O O O Ti Nb O O", "tags": "10011100110111100111001010010100011010000001010000110001011001111111010121122121211112211111222221211221122211222122111111112222111221221211222211111111111111111111111111", "positions_angstrom": [[9.684, 4.879, 12.061], [4.109, 6.675, 7.248], [1.584, 4.051, 7.771], [9.057, 8.724, 11.495], [7.381, 5.515, 10.862], [2.017, 3.793, 10.777], [2.352, 7.379, 5.494], [8.678, 5.124, 7.388], [3.466, 3.26, 10.352], [8.941, 3.852, 9.541], [1.629, 8.667, 6.215], [8.946, 5.105, 10.638], [0.81, 8.933, 16.367], [2.171, 8.29, 9.335], [7.661, 0.374, 12.14], [1.655, 8.47, 7.841], [7.398, 9.168, 8.304], [3.251, 6.372, 11.239], [8.658, 10.208, 11.005], [8.055, 10.271, 14.721], [3.836, 0.393, 6.072], [2.869, 3.189, 7.303], [1.61, 7.247, 14.4], [0.127, 3.354, 7.606], [5.029, 2.493, 14.036], [7.943, 5.652, 6.024], [7.91, 9.407, 5.204], [0.788, 8.594, 10.125], [6.96, 10.434, 7.384], [3.403, 9.32, 9.531], [5.672, 6.67, 7.667], [6.789, 10.482, 5.763], [5.194, 10.15, 5.522], [1.969, 0.953, 9.532], [2.724, 6.837, 9.76], [5.534, 3.272, 6.429], [10.208, 7.716, 10.947], [0.074, 8.82, 5.727], [6.182, 8.06, 8.363], [6.534, 6.389, 6.336], [7.602, 4.289, 5.151], [2.514, 9.981, 5.821], [3.943, 3.288, 6.073], [3.145, 7.683, 12.181], [9.007, 8.393, 5.93], [6.935, 10.484, 13.525], [3.984, 0.674, 7.678], [2.973, 6.073, 6.242], [8.116, 2.613, 7.054], [3.692, 1.853, 5.319], [1.181, 2.545, 11.412], [1.484, 4.342, 9.364], [9.042, 3.619, 7.902], [3.614, 4.779, 5.419], [7.008, 1.477, 5.118], [4.767, 5.796, 11.044], [8.846, 6.849, 5.377], [2.291, 5.107, 11.724], [1.798, 10.364, 11.91], [8.65, 8.45, 7.528], [5.913, 5.393, 8.635], [3.487, 0.403, 9.211], [9.971, 0.636, 10.75], [1.083, 0.957, 10.941], [4.734, 2.468, 10.889], [5.972, 5.047, 10.246], [9.637, 6.49, 10.056], [5.963, 3.418, 10.445], [7.038, 2.917, 5.888], [7.782, 9.901, 9.677], [1.665, 5.462, 6.993], [4.661, 1.022, 10.166], [0.503, 5.9, 23.875], [6.772, 2.593, 19.747], [2.863, 4.069, 19.741], [8.143, 7.641, 21.866], [5.423, 0.646, 22.062], [1.502, 7.534, 18.184], [8.188, 2.389, 23.821], [5.635, 9.82, 16.491], [0.498, 2.4, 23.88], [2.356, 7.303, 16.167], [2.813, 7.648, 19.755], [8.031, 7.448, 19.712], [5.089, 5.795, 17.955], [0.496, 9.403, 23.882], [6.895, 4.14, 23.448], [7.465, 0.732, 16.563], [8.968, 9.76, 17.004], [0.734, 5.866, 16.553], [9.533, 4.204, 18.262], [3.395, 5.513, 16.646], [8.143, 4.138, 21.863], [8.188, 9.386, 23.827], [5.422, 4.146, 22.058], [1.645, 7.651, 23.452], [0.173, 0.648, 22.064], [2.553, 0.591, 19.763], [2.893, 7.657, 21.866], [6.481, 8.257, 18.803], [5.995, 9.178, 13.486], [8.143, 0.638, 21.868], [5.422, 7.649, 22.06], [9.352, 2.438, 20.285], [2.283, 3.892, 15.872], [0.171, 7.65, 22.066], [4.307, 2.396, 22.347], [6.894, 7.641, 23.451], [4.101, 9.36, 20.156], [8.793, 4.95, 14.702], [1.643, 0.65, 23.456], [8.192, 5.885, 23.821], [9.558, 2.395, 22.35], [4.004, 2.315, 20.269], [5.746, 2.394, 23.875], [2.939, 9.402, 23.826], [6.053, 2.259, 17.006], [1.529, 2.417, 19.783], [8.1, 4.158, 19.772], [10.496, 5.824, 13.692], [0.099, 9.158, 18.265], [4.269, 7.642, 15.443], [0.864, 2.426, 16.456], [8.116, 0.872, 19.768], [2.894, 4.149, 21.862], [2.944, 5.901, 23.816], [2.941, 2.404, 23.824], [9.56, 5.895, 22.349], [1.522, 5.79, 19.876], [9.034, 9.447, 19.982], [1.514, 9.29, 19.919], [9.556, 9.398, 22.353], [6.892, 0.641, 23.453], [0.471, 7.277, 12.29], [5.75, 5.894, 23.872], [4.311, 5.897, 22.344], [6.532, 0.337, 18.655], [0.172, 4.145, 22.064], [9.284, 5.828, 20.289], [3.971, 0.649, 18.3], [1.648, 4.148, 23.45], [4.306, 9.398, 22.351], [5.745, 9.394, 23.879], [2.894, 0.655, 21.869], [0.25, 2.418, 18.161], [4.073, 5.916, 20.06], [4.057, 7.769, 18.057], [1.303, 4.469, 14.357], [0.276, 9.7, 13.827], [5.953, 1.106, 14.317], [5.173, 9.405, 18.302], [4.628, 2.301, 12.492], [7.44, 4.057, 15.447], [3.776, 2.804, 15.016], [1.942, 8.859, 13.042], [9.744, 9.091, 15.154], [4.465, 3.907, 18.413], [6.848, 5.703, 19.342], [0.844, 0.573, 18.387], [1.612, 4.079, 18.06], [5.283, 2.105, 18.587], [8.889, 1.551, 18.018], [9.372, 7.41, 14.682], [6.514, 5.192, 16.715], [8.217, 2.388, 15.664], [9.472, 7.324, 18.301], [4.739, 9.198, 14.853], [0.31, 5.781, 18.347], [3.086, 9.661, 14.272], [6.114, 3.715, 14.152]]}, "structure_after_r2SCAN": {"cell_angstrom": [10.5, 10.5, 29.0], "elements": "O O Si O O Si O O O O Si Si O Si O O Si Si Si O Si O O O Si Si O O O O Si Si O O O O Si O O O O O Si O Si Si O Si O O O O Si O O O O O O O O Si O Si Si Si O O Si O O O O O Hf O O O O O O Hf Hf Hf Hf O Hf Hf O O O O O O O Hf O Hf O O O O O O Hf O Hf Hf O O Hf O Hf O O O O O Hf Hf Hf O O Hf O O O Hf O O O Hf Hf O O Hf O O O O Hf Hf O O Nb O O O O O Ti O Nb O Ti Nb O O O O Ti O O O O O Ti Nb O O", "tags": "10011100110111100111001010010100011010000001010000110001011001111111010121122121211112211111222221211221122211222122111111112222111221221211222211111111111111111111111111", "positions_angstrom": [[9.788, 4.676, 11.982], [4.109, 6.675, 7.248], [1.584, 4.051, 7.771], [9.174, 8.555, 11.452], [7.453, 5.451, 10.843], [2.094, 3.655, 10.778], [2.352, 7.379, 5.494], [8.678, 5.124, 7.388], [3.558, 3.129, 10.423], [8.94, 3.762, 9.528], [1.629, 8.667, 6.215], [9.007, 5.003, 10.607], [1.05, 8.319, 16.313], [2.263, 8.19, 9.29], [7.821, 0.149, 12.174], [1.655, 8.47, 7.841], [7.398, 9.168, 8.304], [3.322, 6.236, 11.18], [8.786, 10.046, 10.989], [8.24, 9.766, 14.684], [3.836, 0.393, 6.072], [2.869, 3.189, 7.303], [1.845, 6.767, 14.316], [0.127, 3.354, 7.606], [5.296, 2.099, 13.965], [7.943, 5.652, 6.024], [7.91, 9.407, 5.204], [0.934, 8.472, 10.173], [6.96, 10.434, 7.384], [3.513, 9.202, 9.476], [5.672, 6.67, 7.667], [6.789, 10.482, 5.763], [5.194, 10.15, 5.522], [2.064, 0.816, 9.585], [2.807, 6.72, 9.704], [5.534, 3.272, 6.429], [10.348, 7.557, 10.945], [0.074, 8.82, 5.727], [6.182, 8.06, 8.363], [6.534, 6.389, 6.336], [7.602, 4.289, 5.151], [2.514, 9.981, 5.821], [3.943, 3.288, 6.073], [3.268, 7.548, 12.122], [9.007, 8.393, 5.93], [7.122, 10.079, 13.497], [3.984, 0.674, 7.678], [2.973, 6.073, 6.242], [8.116, 2.613, 7.054], [3.692, 1.853, 5.319], [1.272, 2.412, 11.441], [1.557, 4.231, 9.383], [9.042, 3.619, 7.902], [3.614, 4.779, 5.419], [7.008, 1.477, 5.118], [4.829, 5.648, 11.053], [8.846, 6.849, 5.377], [2.326, 5.002, 11.712], [1.922, 10.254, 11.987], [8.65, 8.45, 7.528], [5.913, 5.393, 8.635], [3.572, 0.296, 9.196], [10.1, 0.479, 10.786], [1.197, 0.824, 10.986], [4.876, 2.338, 10.837], [6.046, 4.972, 10.212], [9.763, 6.353, 10.039], [6.052, 3.338, 10.363], [7.038, 2.917, 5.888], [7.866, 9.847, 9.681], [1.665, 5.462, 6.993], [4.781, 0.906, 10.099], [0.847, 5.247, 23.791], [7.116, 1.958, 19.69], [3.2, 3.44, 19.656], [8.487, 6.988, 21.782], [5.767, -0.007, 21.977], [1.835, 6.924, 18.121], [8.532, 1.737, 23.736], [5.918, 9.231, 16.414], [0.842, 1.747, 23.796], [2.615, 6.747, 16.049], [3.169, 7.03, 19.67], [8.35, 6.796, 19.628], [5.386, 5.151, 17.843], [0.84, 8.75, 23.797], [7.239, 3.488, 23.364], [7.765, 0.202, 16.517], [9.225, 9.158, 16.97], [1.055, 5.247, 16.493], [9.869, 3.576, 18.181], [3.701, 4.958, 16.567], [8.487, 3.486, 21.778], [8.532, 8.733, 23.742], [5.766, 3.493, 21.974], [1.989, 6.998, 23.368], [0.517, -0.005, 21.98], [2.877, -0.046, 19.684], [3.237, 7.004, 21.781], [6.849, 7.684, 18.755], [6.193, 8.767, 13.395], [8.487, -0.015, 21.784], [5.766, 6.996, 21.976], [9.7, 1.793, 20.206], [2.511, 3.376, 15.761], [0.515, 6.998, 21.981], [4.651, 1.744, 22.263], [7.238, 6.988, 23.367], [4.435, 8.724, 20.093], [9.189, 4.419, 14.644], [1.987, -0.002, 23.371], [8.536, 5.232, 23.737], [9.902, 1.742, 22.265], [4.336, 1.674, 20.19], [6.09, 1.741, 23.791], [3.283, 8.749, 23.741], [6.324, 1.648, 16.957], [1.869, 1.788, 19.698], [8.439, 3.52, 19.686], [10.8, 5.442, 13.56], [0.415, 8.536, 18.22], [4.484, 7.147, 15.308], [1.144, 1.855, 16.362], [8.458, 0.232, 19.684], [3.238, 3.496, 21.778], [3.288, 5.248, 23.732], [3.285, 1.751, 23.74], [9.904, 5.242, 22.265], [1.861, 5.168, 19.813], [9.394, 8.817, 19.917], [1.845, 8.66, 19.862], [9.9, 8.745, 22.268], [7.236, -0.012, 23.368], [0.609, 7.093, 12.28], [6.094, 5.242, 23.788], [4.655, 5.245, 22.259], [6.843, -0.26, 18.596], [0.516, 3.493, 21.98], [9.648, 5.172, 20.202], [4.292, -0.001, 18.236], [1.992, 3.495, 23.366], [4.65, 8.745, 22.266], [6.089, 8.741, 23.794], [3.238, 0.002, 21.784], [0.592, 1.804, 18.078], [4.406, 5.284, 19.983], [4.425, 7.159, 17.984], [1.587, 4.015, 14.252], [0.464, 9.35, 13.885], [6.124, 0.672, 14.262], [5.506, 8.782, 18.193], [4.881, 2.043, 12.424], [7.816, 3.552, 15.355], [4.051, 2.365, 14.957], [2.084, 8.684, 13.001], [9.95, 8.569, 15.14], [4.787, 3.282, 18.34], [7.198, 5.073, 19.277], [1.19, -0.053, 18.291], [1.935, 3.472, 18.0], [5.614, 1.455, 18.549], [9.211, 0.954, 17.947], [9.589, 6.91, 14.598], [6.876, 4.616, 16.671], [8.512, 1.859, 15.623], [9.798, 6.694, 18.234], [4.941, 8.726, 14.762], [0.648, 5.164, 18.295], [3.285, 9.291, 14.301], [6.434, 3.267, 14.112]]}, "run_times": ["melt and quench of 2 cells with the learned potential PET-MAD, 64 runs (170 atoms): 3,146 to 6,176 s each on 4 vCPUs (AMD EPYC, Intel Xeon).", "r²SCAN relaxation, 128 runs (170 atoms): 121 to 944 s each on 16 vCPUs (AMD EPYC, Intel Xeon).", "HSE06 single point, 4 runs (170 atoms): 525 to 1,645 s each on 16 vCPUs (AMD EPYC, Intel Xeon)."]}